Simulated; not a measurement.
{"formula": "Ba3Mg2Sb4", "space_group": "C2/m", "property": "lattice thermal conductivity", "of": {"temperature_K": 600}, "method": {"name": "the phonons' Boltzmann equation with three-phonon, four-phonon and isotope scattering but none by electrons, and wave-like tunnelling between branches, on forces from r²SCAN+rVV10", "program": "The DFT code, phono3py 4.13 and FourPhonon 1.3, with our own scripts for the force constants", "known_error": "In our test of r²SCAN near 300 K on 44 crystals that are bonded in three dimensions, it lay typically 13% above single crystals' measured values and 50% above polycrystals', and one in ten was off by a factor of 2. None of those was a metal or a magnet, or held hydrogen."}, "notes": ["The crystal is taken as perfectly ordered, and any mixing of its elements on one kind of site, as in a solid solution, would usually lower the conductivity, and greatly if their masses differ widely.", "The conductivity is a mean over directions, for the perfect lattice as it is at 0 K, whether or not that survives to this temperature.", "The force constants were fitted to the forces in 158 randomly displaced supercells, without the long-range forces of Born charges, which need a gap.", "The strongest bonds set the cubic forces' share, which says little of a loosely held atom.", "The carriers' medians are weighted by the heat that each mode carries, and that of the free path needn't be the product of the other two. These medians follow whichever modes still carry the heat, so more scattering can raise them.", "Branches are counted from the lowest at each wavevector.", "The phonons' mesh has 1,350 wavevectors, and a listed mode's share of the heat is that of all its equivalent wavevectors together. The modes nearest Γ also stand for the longer waves that the mesh misses, so their shares, and those of the lowest frequencies, depend on the mesh. The four-phonon rates are sampled at random, so the lifetime and share of a mode that is scattered mostly that way can be far off.", "Tunnelling between branches is in the conductivity, and is left out of the shares of the heat and of the medians.", "An element's sites are numbered in the order in which the structure lists them.", "The heat capacity and the diffusivity too are the vibrations' alone.", "The supercells' electrons are smeared by 0.2 eV, which weakens any anomaly that comes from the Fermi surface.", "Wavevectors q are in the reciprocal axes of the conventional cell.", "The values leave out spin–orbit coupling."], "caution": "The crystal's structure or ground state is in some doubt; see the notes after the results.", "values": {"conductivity_W_per_m_K": 1.0, "conductivity_by_axis_W_per_m_K": {"a": 0.94, "b": 1.2, "c": 0.91}, "principal_conductivities_W_per_m_K": [0.89, 1.0, 1.2], "isotopically_pure_conductivity_W_per_m_K": 1.0, "conductivity_in_100_nm_grains_W_per_m_K": 0.86, "conductivity_by_axis_within_one_100_nm_grain_W_per_m_K": {"a": 0.79, "b": 0.99, "c": 0.77}, "frequency_below_which_heat_is_carried_in_100_nm_grains_cm-1": {"50%": 46, "90%": 85}, "percent_of_heat_by_the_lowest_three_branches_in_100_nm_grains": 65, "lattice_thermal_diffusivity_mm2_per_s": 0.87, "isochoric_heat_capacity_MJ_per_m3_K": 1.17, "heat_carriers": {"median_free_path_nm": 9.3, "median_speed_km_per_s": 1.7, "median_lifetime_ps": 5.7, "percent_of_heat_capacity_that_carries_half_the_heat": 2.2}, "frequency_below_which_heat_is_carried_cm-1": {"50%": 41, "90%": 81}, "percent_of_heat_by_frequency_cm-1": {"0 to 10": 3, "10 to 20": 17, "20 to 30": 13, "30 to 40": 16, "40 to 50": 15, "50 to 60": 12, "60 to 70": 8, "70 to 80": 6, "80 to 90": 4, "90 to 100": 3, "over 100": 3}, "percent_of_heat_by_branch": {"1": 24, "2": 19, "3": 27, "4": 5, "5": 4, "6": 2, "7 to 27": 19}, "modes_that_carry_the_most_heat": [{"branch": 3, "at": "q = (0, 1/15, 0)", "equivalent_wavevectors": 2, "frequency_cm-1": 16, "speed_km_per_s": 3.5, "lifetime_ps": 47, "percent_of_heat": 2.5}, {"branch": 3, "at": "q = (0, 0, 1/9)", "equivalent_wavevectors": 2, "frequency_cm-1": 18, "speed_km_per_s": 3.4, "lifetime_ps": 39, "percent_of_heat": 1.9}, {"branch": 2, "at": "q = (1/5, 0, −1/9)", "equivalent_wavevectors": 2, "frequency_cm-1": 11, "speed_km_per_s": 2.1, "lifetime_ps": 69, "percent_of_heat": 1.3}, {"branch": 3, "at": "q = (1/5, 1/15, 0)", "equivalent_wavevectors": 4, "frequency_cm-1": 22, "speed_km_per_s": 3.6, "lifetime_ps": 14, "percent_of_heat": 1.2}, {"branch": 1, "at": "q = (1/5, 0, 0)", "equivalent_wavevectors": 2, "frequency_cm-1": 8, "speed_km_per_s": 2.1, "lifetime_ps": 72, "percent_of_heat": 1.1}, {"branch": 3, "at": "q = (1/5, 0, 0)", "equivalent_wavevectors": 2, "frequency_cm-1": 15, "speed_km_per_s": 3.7, "lifetime_ps": 22, "percent_of_heat": 1.0}, {"branch": 1, "at": "q = (0, 1/15, 1/9)", "equivalent_wavevectors": 4, "frequency_cm-1": 12, "speed_km_per_s": 1.7, "lifetime_ps": 46, "percent_of_heat": 0.9}, {"branch": 3, "at": "q = (1/5, 0, −1/9)", "equivalent_wavevectors": 2, "frequency_cm-1": 17, "speed_km_per_s": 3.3, "lifetime_ps": 20, "percent_of_heat": 0.9}], "heat_capacity_weighted_anharmonic_linewidth_percent_of_frequency": 3.2, "that_linewidth_without_four_phonon_scattering_percent": 1.9, "cubic_forces_at_classical_thermal_displacements_percent_of_harmonic": 29, "four_phonon_percent_of_heat_carrying_phonons_scattering": 18, "tunnelling_percent_of_conductivity": 11}, "structure": {"cell": {"a": 18.062, "b": 4.847, "c": 7.8, "beta": 112.28}, "sites": [["Ba", "2a", 0, 0, 0], ["Ba", "4i", 0.1403, 0, 0.5727], ["Mg", "4i", 0.3234, 0, 0.024], ["Sb", "4i", 0.2076, 0, 0.1935], ["Sb", "4i", 0.4892, 0, 0.3102]], "relaxed_in": "r²SCAN+rVV10", "starting_structure": "a calculated one from the Open Quantum Materials Database"}, "ground_state": {"method": "r²SCAN+rVV10", "program": "dft", "energy_above_hull_meV_per_atom": 0, "magnetic_order": "none"}, "notes_on_the_results": {"notes": ["The direction of the lowest principal value lies 27° from c.", "In r²SCAN+rVV10 the crystal has no gap, or one of under 0.1 eV. Heat that electrons carry, which is most of a good metal's, is left out, and so is their scattering of phonons. In our test, InAs, InSb and black phosphorus, whose calculated gaps are under 0.1 eV, came within 13% of their measured conductivities. Cu, TiC and θ-TaN came within 15% of the lattice's part in published calculations that have that scattering, but W was 4 times as high. Al was about 2 to 3.5 times as high as published even without it. TiN, HfN, TaC and NbC, which were checked for their high values, were 4 to 9 times as high as published lattice parts.", "The conductivity would be 27% higher without four-phonon scattering, and 1% lower in the relaxation-time approximation.", "Our own correction for the longest sound waves, which phono3py's mesh samples poorly, gives 7% of the conductivity.", "The grains' walls are taken to scatter every phonon. The conductivity in grains includes 0.11 W/(m K) of tunnelling, which was calculated again with the walls' scattering added to the modes' widths. The values by axis within one grain include tunnelling.", "Tunnelling isn't calculated again for the mean values without four-phonon scattering and with one isotope of each element, but is held at 0.11 W/(m K).", "By the fitted force constants, the lowest optical mode at Γ is 58 cm⁻¹, moving the atoms mostly along b, with 50% of its kinetic energy on Sb (29% on Sb1 and 21% on Sb2) and 46% on Ba (38% on Ba1); and the lowest mode of the waves that double the cell, at the zone-boundary point q = (1, 0, 0), is 36 cm⁻¹, moving the atoms mostly along c, with 52% of its kinetic energy on Sb (47% on Sb2) and 48% on Ba (27% on Ba1 and 20% on Ba2). Under 40 cm⁻¹ the fit can be off by tens of cm⁻¹, and can hide a weak instability. A mode can be low because its atoms are heavy, so these shares needn't show which atom is held most loosely.", "A separate calculation of its harmonic spectrum, by frozen waves, found no imaginary mode at its own wavevectors.", "The remaining notes are on the crystal's structure and ground state.", "The ground state's bands, in r²SCAN+rVV10, touch or overlap only slightly, and that functional can close a real gap."]}, "run_times": {"this_property": ["Drawing of randomly displaced supercells: 1 s on 4 vCPUs (Intel Xeon).", "r²SCAN+rVV10 single point, 162 runs: from 11 s (27 atoms, 24 k-points) to 76 s (45 atoms, 18 k-points) on 16 vCPUs, summing to 68 min.", "phono3py and FourPhonon, phonon Boltzmann transport with three-phonon scattering and randomly sampled four-phonon processes, after a fit of force constants to given forces (9 atoms, 1,350 three-phonon q-points): 5.4 min on 16 vCPUs (AMD EPYC).", "Together these used 20 vCPU-hours."]}}